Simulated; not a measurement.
{"formula": "ScNiPtSn", "space_group": "F-43m", "property": "optical response and colour of a metal", "method": {"name": "r²SCAN", "program": "dft", "known_error": "In our tests on 21 metals, its reflectance near 633 nm missed the measured one by 4 percentage points in the median, but by 19 to 28 in copper, TiN and AuAl₂, and in an earlier test by 38 in VN."}, "notes": ["The spectrum is that of independent particles, without local fields or spin–orbit coupling. The free electrons' damping isn't calculated, but taken as 0.1 eV. The transitions between bands are smeared by 0.1 eV, and their lifetimes, which would smooth peaks and dips, are left out.", "A reflectance is a flat surface's at normal incidence, and the colour is that of its mirror reflection in daylight. They and ε are means over polarisations. The film is free-standing and has that mean ε, and the sunlight is AM1.5G. The sphere is far smaller than the wavelength, and a value for a range is a mean over photon energy.", "The lowest plasmon is taken as the first energy at which ε₁ rises through zero with an ε₂ under 2, or under 5 if that zero is sharp. The strongest peak of energy loss can lie far higher. Over 8 eV ε₁ often grazes zero, so the plasmon can be many eV wide, and another zero could have counted. Its energy hasn't been tested against measurement."], "values": {"unscreened_plasma_energy_of_free_electrons_eV": 4.56, "lowest_plasmon_eV": 13.63, "interband_onset_eV": null, "reflectance_percent": {"450 nm": 41, "550 nm": 41, "633 nm": 51, "650 nm": 51}, "permittivity_at_633_nm": {"ε1": -0.91, "ε2": 16}, "interband_ε2": {"0.5 eV": 54, "0.75 eV": 32, "1 eV": 20, "1.25 eV": 21, "1.5 eV": 17, "2 eV": 15, "3 eV": 11, "5 eV": 11}, "plasmonic_quality_−ε1/ε2_at_633_nm": 0.06, "colour_CIELAB": {"L*": 72, "a*": 6, "b*": 3, "C*": 6}, "sunlight_absorbed_by_an_opaque_piece_percent": 46, "daylight_through_a_10_nm_film_percent": 34, "absorption_of_a_small_sphere_in_water_um2_per_um3": {"400 to 700 nm": 17, "700 to 1350 nm": 7.2}, "mean_interband_ε2_from_800_to_2500_nm": 27}, "structure": {"cell": {"a": 6.409}, "sites": [["Sc", "4a", 0, 0, 0], ["Ni", "4c", 0.25, 0.25, 0.25], ["Pt", "4d", 0.75, 0.75, 0.75], ["Sn", "4b", 0.5, 0.5, 0.5]], "relaxed_in": "r²SCAN", "starting_structure": "a calculated one from the Open Quantum Materials Database"}, "ground_state": {"method": "r²SCAN", "program": "dft", "energy_above_hull_meV_per_atom": 96, "magnetic_order": "none"}, "notes_on_the_results": {"notes": ["The mean ε₁ first rises through zero at 1.60 eV, but with an ε₂ of 17 that is too damped to count as a plasmon. The lowest zero that is sharp, or has little loss, is the plasmon at 13.63 eV.", "Up to 8 eV, the mean ε₂ of the transitions between bands has local peaks of 15 at 4.1 eV and 10 at 6.4 eV. It is already over 1 at 0.3 eV, the lowest energy that is looked at, so no onset is given. A clear window, in which it stays under 1 just above the plasmon, is looked for only where the plasmon lies under 5 eV.", "Between 0.5 and 5 eV, a small sphere of it in water absorbs with its most prominent peak at 3.64 eV, where its cross-section for each volume is 25 μm² per μm³ and ε is 3.9 + 10i. By 5 eV that cross-section has risen further, to 48. The sphere's plasmon needs ε₁ near −3.5 and a small ε₂."]}, "run_times": {"this_property": ["r²SCAN single point with independent-particle optics (4 atoms, 1,024 k-points, 68 bands, k·p interpolation between the k-points): 27 s on 4 vCPUs (AMD EPYC)."]}}